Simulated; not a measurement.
{"formula": "BaPt2Ge2", "space_group": "C2/m", "property": "orbital make-up of the electronic states", "method": {"name": "r²SCAN, with Löwdin's projections of the states", "program": "our DFT code", "known_error": "In our tests on 61 crystals, our DFT code and VASP agreed within 0.05 eV on a centre and 1 point on a share nine times in ten, but another choice of orbitals often changes a share by 10 to 60% of itself, and typically moves a centre by 0.1 eV, or by 0.3 for an early metal's d and 0.7 for a metal's p."}, "notes": ["Our DFT code projects the states on free atoms' orbitals, made orthogonal by Löwdin's method, and our own script averages over energy, so counts and shares are approximate.", "A shell's centre is the mean energy of the middle 80% of its filled states, over all its element's atoms, and its marks are the means around their 10% and 90% points. Its count includes its share of the bonds, so a formally empty shell has one too.", "Energies are from the Fermi level, and states are counted down to −12 eV, or −17 for Ba 5p, Ge 4s and Ge 4p. A shell may have gaps between its marks, so its centre is a mean and needn't be a level. Weight in a distant band can pull a mark far out, and the centre too.", "Densities of states are of both spins, and are converged to about 5%, except beside narrow peaks and in dips. Those at the Fermi level are averaged over about 0.1 eV, so beside a steep edge they take in its tail.", "The rest of the states lies in shells that aren't named, such as most elements' outer s, or in no orbital, as between the atoms. Most metals' empty p shells aren't projected on, so their neighbours' counts and shares take in part of that weight.", "The empty d shell of Ba is projected on for the shares, and not for the counts.", "The d shell of Ba is wide enough to take in part of the neighbours' states, so its weight at the Fermi level can be too high.", "These states are calculated without spin–orbit coupling, which would split Ba 5p and Pt 5d."], "values": {"filled_shells": {"Ba 5p": {"electrons_per_atom": 6.0, "centre_eV": -13.84, "lower_mark_eV": -14.0, "upper_mark_eV": -13.3}, "Pt 5d": {"electrons_per_atom": 9.0, "centre_eV": -3.69, "lower_mark_eV": -5.8, "upper_mark_eV": -1.9}, "Ge 4s": {"electrons_per_atom": 1.6, "centre_eV": -8.59, "lower_mark_eV": -10.8, "upper_mark_eV": -2.1}, "Ge 4p": {"electrons_per_atom": 3.0, "centre_eV": -3.35, "lower_mark_eV": -6.8, "upper_mark_eV": -0.6}}, "states_at_the_fermi_level_per_eV_per_atom": 0.31, "mean_states_per_eV_per_atom_in_ranges_from_the_fermi_level": {"−1.5 to 0 eV": 0.44, "−0.3 to 0 eV": 0.34, "0 to 0.3 eV": 0.27, "0 to 1.5 eV": 0.37}, "shares_at_the_fermi_level_percent": {"Ge 4p": 41, "Pt 5d": 30, "Ba 5d": 13, "Ge 4s": 7, "the rest": 9}, "states_at_the_fermi_level_per_eV_per_atom_of_its_element": {"Ba 5d": 0.21, "Pt 5d": 0.23, "Ge 4s": 0.058, "Ge 4p": 0.31}}, "structure": {"cell": {"a": 5.712, "b": 7.078, "c": 6.228, "beta": 113.08}, "sites": [["Ba", "2a", 0, 0, 0], ["Pt", "4h", 0, 0.2089, 0.5], ["Ge", "4i", 0.3781, 0, 0.6695]], "relaxed_in": "r²SCAN", "starting_structure": "a calculated one from the Alexandria database"}, "ground_state": {"method": "r²SCAN", "program": "our DFT code", "energy_above_hull_meV_per_atom": 24, "magnetic_order": "none"}, "notes_on_the_results": {"notes": ["Within 1.5 eV of the Fermi level the density of states, per eV and atom and averaged over about 0.1 eV, is highest (0.52) at −0.80 eV. Within 1.5 eV of the Fermi level it is lowest (0.27) at +0.20 eV.", "The remaining notes are on the crystal's structure and ground state.", "The crystal lies 24 meV per atom above another structure of this formula, one from OQMD in space group C2/c."]}, "run_times": {"this_property": ["Our DFT code, r²SCAN single point with density of states, 2 runs (5 atoms, 486 k-points, 3,072-point k-mesh for the density of states): 19 to 30 s each on 16 vCPUs (Intel Xeon).", "Of these, the runs added for the analysis of the shells (methods run: r²SCAN) used 8.0 vCPU-minutes.", "Of these, the runs added for the analysis of the Fermi level (methods run: r²SCAN) used 5.1 vCPU-minutes.", "A calculation may also rest on runs that weren't added for it."]}}